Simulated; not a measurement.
{"formula": "CaMnIrSi2", "space_group": "I-4m2", "property": "Bader charges", "method": {"name": "r²SCAN, with Bader's analysis of the density", "program": "our DFT code", "known_error": "In our tests on over 100 crystals, our DFT code's and VASP's mean charges of an element differed by 0.01 e in the median, and by about 0.3 e at most, in perchlorates, where our DFT code's match a calculation with all the electrons."}, "notes": ["A Bader charge is not an oxidation state: in a salt it's usually smaller, and in an alloy it also counts how the atoms share the space.", "Our own script averages the atoms' charges, and gives any maximum of the density on a bond between two like atoms of a non-metal or metalloid to those atoms.", "Electrons between the atoms, as in an electride, count as an atom's unless the density has a maximum there.", "The values leave out spin–orbit coupling.", "The remaining notes are on the crystal's structure and ground state.", "r²SCAN can give a metal moments that are too large, or that the real one lacks, and can choose the wrong order."], "structure": {"cell": {"a": 3.988, "c": 10.387}, "sites": [["Ca", "2a", 0, 0, 0], ["Mn", "2c", 0, 0.5, 0.25], ["Ir", "2d", 0, 0.5, 0.75], ["Si", "4e", 0, 0, 0.3803]], "relaxed_in": "r²SCAN", "starting_structure": "a calculated one from the Alexandria database"}, "values": {"mean_charges_e": {"Ca": 1.38, "Mn": 0.49, "Ir": -1.77, "Si": -0.05}, "mean_basin_volumes_Å3": {"Ca": 12.6, "Mn": 12.5, "Ir": 24.2, "Si": 16.7}}, "ground_state": {"method": "r²SCAN", "program": "our DFT code", "energy_above_hull_meV_per_atom": 0, "magnetic_order": "ferromagnetic"}, "run_times": {"this_property": ["Our DFT code, r²SCAN single point with Bader charges (5 atoms, 2,304 k-points, spin-polarised): 94 s on 4 vCPUs (AMD EPYC)."]}}